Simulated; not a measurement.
{"formula": "CsCmGeS4", "space_group": "P2_12_12_1", "property": "electric field gradients and quadrupole couplings", "method": {"name": "r²SCAN+rVV10", "program": "dft", "known_error": "In our tests on 74 crystals, none a known magnet or with a U, 83 quadrupole couplings lay typically 10% from the measured ones, but small ones can be far off, and in four salts with nearly degenerate d orbitals Fe's Mössbauer splittings were mostly 1.6 to 3 times too large."}, "notes": ["The gradients are for atoms at rest. Vzz is the tensor's principal value of largest size. A coupling is the size of eQVzz/h, for the isotope's tabulated quadrupole moment Q (Stone, IAEA, INDC(NDS)-0833, 2021). A site's number counts its element's sites in the structure's order.", "Spin–orbit coupling is left out, which can move the gradients at and beside Cm. In our tests it moved some heavy elements' by next to nothing, and Bi's in Bi₂Se₃ by over half.", "The gradients are those of the magnetic state, whose order, uneven filling of the orbitals or slight distortion can give a site a gradient or an asymmetry that the structure's symmetry forbids. Where it makes a site's atoms differ, the largest is given. An NQR line leaves out the hyperfine field of that order, which would split it.", "The remaining notes are on the crystal's structure and ground state.", "Nearly all the compounds of Cm from which the hull is built are copies of like elements' compounds, so a missing competing phase is likelier than usual.", "The gap in r²SCAN+rVV10 is typically 20 to 30% too narrow, by our tests.", "r²SCAN+rVV10 can choose the wrong magnetic order, or give one to a crystal that really has none."], "values": {"sites": {"Cs": {"Vzz_1e21_V_per_m2": 6.51, "asymmetry": 0.29, "isotope": "133Cs", "quadrupole_coupling_size_MHz": 0.54, "highest_NQR_line_MHz": 0.115}, "Cm": {"Vzz_1e21_V_per_m2": null}, "Ge": {"Vzz_1e21_V_per_m2": -2.9, "asymmetry": 0.68, "isotope": "73Ge", "quadrupole_coupling_size_MHz": 13.7, "highest_NQR_line_MHz": 2.2}, "S1": {"Vzz_1e21_V_per_m2": 14.8, "asymmetry": 0.26, "Vzz_axis": "towards a neighbouring Ge", "isotope": "33S", "quadrupole_coupling_size_MHz": 24.9, "highest_NQR_line_MHz": 12.6}, "S2": {"Vzz_1e21_V_per_m2": 12.4, "asymmetry": 0.13, "Vzz_axis": "towards a neighbouring Ge", "isotope": "33S", "quadrupole_coupling_size_MHz": 20.9, "highest_NQR_line_MHz": 10.5}, "S3": {"Vzz_1e21_V_per_m2": 12.9, "asymmetry": 0.06, "Vzz_axis": "towards a neighbouring Ge", "isotope": "33S", "quadrupole_coupling_size_MHz": 21.7, "highest_NQR_line_MHz": 10.9}, "S4": {"Vzz_1e21_V_per_m2": 12.2, "asymmetry": 0.23, "Vzz_axis": "towards a neighbouring Ge", "isotope": "33S", "quadrupole_coupling_size_MHz": 20.5, "highest_NQR_line_MHz": 10.4}}}, "structure": {"cell": {"a": 6.479, "b": 6.771, "c": 17.672}, "sites": [["Cs", "4a", 0.007, 0.0086, 0.0314], ["Cm", "4a", 0.2073, 0.0176, 0.773], ["Ge", "4a", 0.21, 0.5176, 0.1646], ["S", "4a", 0.0592, 0.0142, 0.4096], ["S", "4a", 0.061, 0.2441, 0.6447], ["S", "4a", 0.0995, 0.7528, 0.6525], ["S", "4a", 0.106, 0.5762, 0.2817]], "relaxed_in": "r²SCAN+rVV10", "starting_structure": "a guess, made by putting other elements into another crystal's structure, with its cell estimated from like compounds, by learned potentials and a fit to DFT's volumes"}, "ground_state": {"method": "r²SCAN+rVV10", "program": "dft", "energy_above_hull_meV_per_atom": 0, "magnetic_order": "antiferromagnetic"}, "notes_on_the_results": {"notes": ["In 10²¹ V/m², Vzz comes out as −17.4 (asymmetry 0.51) at Cm. That isn't given as a value, since the f shell may be partly filled, and this calculation can't be relied on for which of its orbitals are filled.", "By Löwdin's projections, S1's p orbital along the axis of Vzz holds 1.29 electrons, and the two across it 1.68 each on average; S2's p orbital along the axis of Vzz holds 1.32 electrons, and the two across it 1.64 each on average; S3's p orbital along the axis of Vzz holds 1.31 electrons, and the two across it 1.65 each on average. These counts move charge from anions to cations, so they compare only between sites with like neighbours, and to about 0.03 electron. In our tests such counts followed large changes of a gradient, but not always those of about 10%."]}, "run_times": {"this_property": ["r²SCAN+rVV10 single point with electric field gradients (28 atoms, 60 k-points, spin-polarised): 3.7 min on 16 vCPUs (Intel Xeon).", "r²SCAN+rVV10 single point (28 atoms, 60 k-points, spin-polarised): 2.9 min on 16 vCPUs (Intel Xeon).", "Together these used 1.8 vCPU-hours."]}}